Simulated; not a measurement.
{"title": "First ligand exchange, on hydroxylated bixbyite In₂O₃(111), with 3.4 bridging OH per nm²: SnCl₄ binds at O–H and loses Cl as HCl", "sort": "first ligand exchange", "process": "Steps of this sort occur in a precursor's half-cycle of atomic layer deposition. These molecules and this surface are one of many combinations that were calculated for comparison, and need not be a working process.", "equation": "O–H* + SnCl₄ → O–SnCl₃* + HCl", "notation": "A star marks what is bound to the surface.", "surface": "hydroxylated bixbyite In₂O₃(111), with 3.4 bridging OH per nm²", "molecules": ["SnCl₄, tin tetrachloride", "HCl, hydrogen chloride"], "series": [{"series": "on several surfaces: SnCl₄ binds at X–H and loses Cl as HCl", "what_changes": "the surface", "here": "hydroxylated bixbyite In₂O₃(111), with 3.4 bridging OH per nm²"}, {"series": "on hydroxylated bixbyite In₂O₃(111), with 3.4 bridging OH per nm²: MCl₄ binds at O–H and loses Cl as HCl", "what_changes": "the central atom M", "here": "Sn"}, {"series": "on hydroxylated bixbyite In₂O₃(111), with 3.4 bridging OH per nm²: SnL₄ binds at O–H and loses L as HL", "what_changes": "the ligand L", "here": "Cl"}], "method": {"slab": "The slab was cut from the bulk crystal, with 3 trilayers, of which the lowest is held. Water was split on it, at places that were sought with the learned potential PET-MAD and ranked in r²SCAN+rVV10. Its back has the same ending, which is held too. The cell has r²SCAN+rVV10's own lattice constants. For this record DFT relaxed all but the 49 held atoms of the slab's 138 (In₄₈H₁₂O₇₈), in a periodic cell of 14.32 by 14.32 Å at 120° (1.78 nm²) that is 27.5 Å high.", "dft": "Plane-wave PAW DFT in our DFT code, with a cutoff of 540 eV (around which the plane waves fade out), the Γ point alone, Gaussian smearing of 0.01 eV and a dipole correction. Each gas is one molecule in a box, at the same cutoff. Structures were converged on r²SCAN+rVV10's own forces, to 0.03 eV/Å unless a doubt says otherwise, by our optimiser, in which a learned potential only chooses the next point. Each energy is then a single point with a search for lower electronic states, magnetic ones included. The values in HSE06-D3(BJ), rev-vdW-DF2, RPBE and ωB97M-V are such single points on r²SCAN+rVV10's structures, and not those methods' own minima or saddles. RPBE has no dispersion term, so can put a state that dispersion binds, as it does a large adsorbed molecule, far too high.", "search": "Paths were searched with the potential PET-MAD (PET-MAD-S 1.6, learned from r²SCAN without spin), with D3(BJ) added. From 28 choices of reacting atoms it relaxed 198 poses with the bonds half made, tried to climb from 28 of them to saddles, and drove the bonds from 20 other starts, and found 17 paths, repeats included. The choices were of these sorts: at an OH bonded to two In, with that group's own hydrogen; at an OH bonded to three In, with that group's own hydrogen; at an OH bonded to three In, with the proton of a neighbour, an OH bonded to three In; at an OH bonded to three In, with the proton of a neighbour, an OH bonded to two In; at an OH bonded to two In, with the proton of a neighbour, an OH bonded to three In; at an O atom bonded to three In, with the proton of a neighbour, an OH bonded to two In; at an OH bonded to two In, with that group's own hydrogen, from a start that also touches an O atom bonded to four In; at an OH bonded to three In, with that group's own hydrogen, from a start that also touches an OH bonded to three In; and 2 more. A second learned potential made 145 further searches for saddles and relaxed 200 poses of the adsorbed gas. 6 of the lowest paths were then tried in DFT. The record gives one that runs downhill from the gas if there is one, and otherwise the lowest, preferring those without side reactions. Each saddle has a negative curvature in DFT, and was followed down on both sides. A lower path, or another reaction altogether, may exist. Any barrier between the gas and the path's start wasn't searched for in DFT.", "zero_point_terms": "They are harmonic, from the vibrations of 13 atoms at and around the reacting bonds, with all the others held. Each is for r²SCAN+rVV10's own states, and needn't suit a method whose value is between others.", "warnings": "The optimiser's points go through the program's interface for dynamics, which can warn of a trajectory's energy whenever the search jumps to an unrelated structure. A real change of electronic state at a given structure shows against its single point, and is then listed as a doubt."}, "known_errors": ["This sort of step missed our check against measurements. Against 4 measured apparent activation energies, of silanes with silica's OH and of water with Al–CH₃, with zero-point terms added, r²SCAN+rVV10 was off by 0.27 eV on average (31% of their mean size), and too low in 2. On the same structures the error was 0.26 eV (30%) in HSE06-D3(BJ), 0.28 eV (33%) in rev-vdW-DF2, 0.48 eV (56%) in RPBE. Of 5 differences over 0.3 eV between those cases, r²SCAN+rVV10 had the right sign in 3, and was off by 0.45 eV (55%) on average. One reference was measured in supercritical CO₂, and one is our slope through two measured rates. No barrier of a metal precursor, or on a nitride, was checked. As a rough test of energies, one molecule's ligand exchanges in r²SCAN+rVV10 released this share of a whole cycle's measured heat, which includes the film's condensation: 72% for Al₂O₃.", "In 97 random steps of this kind, searched with one potential, a second search with twice the tries found a path more than 0.1 eV lower, or one with no barrier, in 16, where barriers averaged 0.9 eV. Three slower ones hadn't ended, and neither search can find a mechanism that wasn't among its routes.", "On our structures, mostly of non-metals, VASP's single points repeated 133 of r²SCAN+rVV10's barriers to 0.008 eV on average (1% of their mean size), and 159 reaction energies to 0.012 eV (1%). A finer k-mesh moved such values by under 0.01 eV on average (under 1%), and by 0.17 eV at most.", "Energies are electronic ones, extrapolated to no smearing, with no zero-point, thermal or entropy terms and no spin–orbit coupling. They hold for this slab and coverage, and the slab's size wasn't varied for this case."], "doubts": ["Some of these results are doubtful; see the notes after them."], "reacting_bonds": {"site_and_mechanism": "at an OH bonded to two In, with the proton of a neighbour, an OH bonded to three In", "bonds_to_form": ["H134–Cl141", "Sn139–O130"], "bonds_to_break": ["O128–H134"], "bonds_free_to_break_or_stay": ["Sn139–Cl141"]}, "outcome": "Two saddles were found on the path. The path's largest rise is from the adsorbed complex to the products apart.", "values": [{"quantity": "barrier", "definition": "The energy of saddle 2 less that of the adsorbed complex. It's the path's largest rise from a minimum to a later saddle. The path itself starts 0.38 eV above the latter, and no barrier between those two was calculated.", "eV": {"r²SCAN+rVV10": 1.39, "HSE06-D3(BJ)": 1.36, "rev-vdW-DF2": 1.27, "RPBE": 1.15, "ωB97M-V": 1.43}, "agreement": "The slab's 4 methods with dispersion span 0.16 eV, or 12% of r²SCAN+rVV10's value.", "zero_point_term_to_add_eV": {"r²SCAN+rVV10": -0.08}}, {"quantity": "saddle's energy from the gas", "definition": "The energy of saddle 2 less that of the reactants apart. It's negative where the saddle lies below the gas's level.", "eV": {"r²SCAN+rVV10": -0.57, "HSE06-D3(BJ)": -0.69, "rev-vdW-DF2": -0.27, "RPBE": 0.97, "ωB97M-V": -0.5}, "agreement": "The slab's 4 methods with dispersion agree on the sign, and span 0.42 eV, or 74% of r²SCAN+rVV10's value. RPBE, without dispersion, has the opposite sign to r²SCAN+rVV10.", "zero_point_term_to_add_eV": {"r²SCAN+rVV10": -0.05}}, {"quantity": "reverse barrier", "definition": "The energy of saddle 2 less that of the path's end. It's the largest such rise on the way back from the path's end.", "eV": {"r²SCAN+rVV10": 0.32, "HSE06-D3(BJ)": 0.37, "rev-vdW-DF2": 0.35, "RPBE": 0.42, "ωB97M-V": 0.29}, "agreement": "The slab's 4 methods with dispersion span 0.08 eV, or 25% of r²SCAN+rVV10's value.", "zero_point_term_to_add_eV": {"r²SCAN+rVV10": -0.02}}, {"quantity": "largest rise", "definition": "Each method's own largest rise from one state to a later one, between the reactants and the products, among the states that it calculated. In r²SCAN+rVV10 it's from the adsorbed complex to the products apart.", "eV": {"r²SCAN+rVV10": 1.51, "HSE06-D3(BJ)": 1.46, "rev-vdW-DF2": 1.34, "RPBE": 1.15, "ωB97M-V": 1.51}, "agreement": "The slab's 4 methods with dispersion span 0.17 eV, or 11% of r²SCAN+rVV10's value.", "zero_point_term_to_add_eV": {"r²SCAN+rVV10": -0.11}}, {"quantity": "adsorption energy", "definition": "The energy of the adsorbed complex less that of the reactants apart. It's negative where the gas binds, before it reacts. Only places near the reacting sites were searched.", "eV": {"r²SCAN+rVV10": -1.96, "HSE06-D3(BJ)": -2.06, "rev-vdW-DF2": -1.54, "RPBE": -0.17, "ωB97M-V": -1.92}, "agreement": "The slab's 4 methods with dispersion agree on the sign, and span 0.52 eV, or 27% of r²SCAN+rVV10's value. RPBE, without dispersion, has the same sign as r²SCAN+rVV10.", "zero_point_term_to_add_eV": {"r²SCAN+rVV10": 0.03}}, {"quantity": "reaction energy", "definition": "The energy of the products apart less that of the reactants apart. It's negative where the step releases energy. The surface after was relaxed from this path's end, and may not be in its lowest form.", "eV": {"r²SCAN+rVV10": -0.45, "HSE06-D3(BJ)": -0.6, "rev-vdW-DF2": -0.2, "RPBE": 0.67, "ωB97M-V": -0.41}, "agreement": "The slab's 4 methods with dispersion agree on the sign, and span 0.40 eV, or 89% of r²SCAN+rVV10's value. RPBE, without dispersion, has the opposite sign to r²SCAN+rVV10.", "zero_point_term_to_add_eV": {"r²SCAN+rVV10": -0.07}}, {"quantity": "reaction energy to the lowest product found", "definition": "The same equation's energy, to the lowest product of a separate search over sites and conformers, which a learned potential proposed and DFT relaxed. No path to that product was calculated. This case's series take this value. Its route or site, before it relaxed: at an OH bonded to two In, with the proton of a neighbour, an OH bonded to three In. In it O128 is bonded to Sn139, In108, In105 and In115; O130 is bonded to H138, Sn139 and In115; Sn139 is bonded to O128, O130, Cl142, Cl141 and Cl143.", "eV": {"r²SCAN+rVV10": -0.66, "HSE06-D3(BJ)": -0.83, "rev-vdW-DF2": -0.46, "RPBE": 0.26, "ωB97M-V": -0.62}, "agreement": "The slab's 4 methods with dispersion agree on the sign, and span 0.37 eV, or 56% of r²SCAN+rVV10's value. RPBE, without dispersion, has the opposite sign to r²SCAN+rVV10."}, {"quantity": "reaction energy before anything leaves", "definition": "The energy of the path's end less that of the reactants apart.", "eV": {"r²SCAN+rVV10": -0.9, "HSE06-D3(BJ)": -1.06, "rev-vdW-DF2": -0.61, "RPBE": 0.55, "ωB97M-V": -0.79}, "agreement": "The slab's 4 methods with dispersion agree on the sign, and span 0.45 eV, or 50% of r²SCAN+rVV10's value. RPBE, without dispersion, has the opposite sign to r²SCAN+rVV10.", "zero_point_term_to_add_eV": {"r²SCAN+rVV10": -0.03}}, {"quantity": "desorption energy of what leaves", "definition": "The energy of the products apart less that of the path's end. It includes the surface's relaxation afterwards, and no barrier to it was searched for.", "eV": {"r²SCAN+rVV10": 0.44, "HSE06-D3(BJ)": 0.46, "rev-vdW-DF2": 0.41, "RPBE": 0.13, "ωB97M-V": 0.38}, "agreement": "The slab's 4 methods with dispersion agree on the sign, and span 0.08 eV, or 18% of r²SCAN+rVV10's value. RPBE, without dispersion, has the same sign as r²SCAN+rVV10.", "zero_point_term_to_add_eV": {"r²SCAN+rVV10": -0.04}}], "rate_constants": {"about": "log₁₀ of rates in s⁻¹ over one saddle at one site, by harmonic transition-state theory. Each takes its method's energies, and r²SCAN+rVV10's quantum vibrations of the atoms that the zero-point terms cover, with those under 50 cm⁻¹ raised to that. The spread is that of the methods with dispersion. It isn't the whole error, since tunnelling, other paths, anharmonic motion and the other atoms' entropy are left out. None is given where a barrier is too low for the theory, or from a molecule that the method binds by under 3kT. They haven't been checked against measurements, and aren't rates of growth or etching.", "tables": [{"of": "From the gas over saddle 2. It's for a free site and an ideal gas at 1 Torr, and holds while adsorbed molecules mostly desorb again. None is given where they would mostly fill the site. The products lie above this saddle, so the whole step can be far slower.", "rates": [{"celsius": 400, "log10_per_second": {"r²SCAN+rVV10": null, "HSE06-D3(BJ)": null, "rev-vdW-DF2": 2.9, "RPBE": -6.3, "ωB97M-V": null}}]}, {"of": "From the adsorbed complex over saddle 2. The molecule can desorb instead, so this doesn't rank gases by how readily they react. The products lie above this saddle, so the whole step can be far slower.", "rates": [{"celsius": 100, "log10_per_second": {"r²SCAN+rVV10": -4.5, "HSE06-D3(BJ)": -4.1, "rev-vdW-DF2": -2.9, "RPBE": -1.2, "ωB97M-V": -4.9}, "spread_in_decades": 2.0}, {"celsius": 200, "log10_per_second": {"r²SCAN+rVV10": -0.7, "HSE06-D3(BJ)": -0.4, "rev-vdW-DF2": 0.6, "RPBE": 1.9, "ωB97M-V": -1.1}, "spread_in_decades": 1.7}, {"celsius": 300, "log10_per_second": {"r²SCAN+rVV10": 1.8, "HSE06-D3(BJ)": 2.0, "rev-vdW-DF2": 2.8, "RPBE": null, "ωB97M-V": 1.5}, "spread_in_decades": 1.3}, {"celsius": 400, "log10_per_second": {"r²SCAN+rVV10": 3.5, "HSE06-D3(BJ)": 3.7, "rev-vdW-DF2": 4.4, "RPBE": null, "ωB97M-V": 3.2}, "spread_in_decades": 1.2}]}, {"of": "Backwards from the path's end over saddle 2. The molecule can desorb instead, so this doesn't rank gases by how readily they react.", "rates": [{"celsius": 100, "log10_per_second": {"r²SCAN+rVV10": 8.5, "HSE06-D3(BJ)": 7.9, "rev-vdW-DF2": 8.2, "RPBE": null, "ωB97M-V": 8.9}, "spread_in_decades": 1.0}, {"celsius": 200, "log10_per_second": {"r²SCAN+rVV10": 9.4, "HSE06-D3(BJ)": 8.9, "rev-vdW-DF2": 9.2, "RPBE": null, "ωB97M-V": 9.7}, "spread_in_decades": 0.8}, {"celsius": 300, "log10_per_second": {"r²SCAN+rVV10": 10.0, "HSE06-D3(BJ)": 9.6, "rev-vdW-DF2": 9.8, "RPBE": null, "ωB97M-V": 10.3}, "spread_in_decades": 0.7}, {"celsius": 400, "log10_per_second": {"r²SCAN+rVV10": 10.4, "HSE06-D3(BJ)": 10.1, "rev-vdW-DF2": 10.3, "RPBE": null, "ωB97M-V": 10.7}, "spread_in_decades": 0.6}]}]}, "states": {"about": "All of these are r²SCAN+rVV10's, unless a key names another method. An atom's number is its place in the cell, and a bonded neighbour is any atom within about 1.3 times the sum of the covalent radii, which at a saddle can be a mere contact. Energies count from the surface before the step, with any arriving gas far away. An imaginary wavenumber is from DFT's curvature along a direction that the optimiser's model gave, so its size is a lower limit. Stiff vibrations are the harmonic ones above 1300 cm⁻¹, of the atoms around the reacting bonds alone. A slab's gap and edges are those of the whole thin slab at its k-points, surface states and underside included, so they aren't the material's own. Where a molecule has no bound empty level, its LUMO is a state of its box. The dipole is the whole cell's, and is positive where its positive end is on top.", "in_order": [{"state": "the surface before the step", "is": "a minimum", "lengths_Å": {"O128–H134": 0.96}, "stiff_vibrations_per_cm": [3813, 3833], "bonded_neighbours_Å": {"O128": "H134 0.96, In108 2.28, In115 2.31, In105 2.43", "O130": "H138 0.96, In115 2.25, In109 2.29", "H134": "O128 0.96"}, "bader_charges_e": {"O128": -1.26, "O130": -1.25, "H134": 0.57}, "gap_eV": {"r²SCAN+rVV10": 1.77, "HSE06-D3(BJ)": 2.74}, "band_edges_from_the_vacuum_eV": {"r²SCAN+rVV10": {"highest_filled": -5.77, "lowest_empty": -4.0}, "HSE06-D3(BJ)": {"highest_filled": -6.43, "lowest_empty": -3.69}}, "dipole_e_Å": 0.02}, {"state": "the arriving gas", "is": "a molecule of SnCl₄", "lengths_Å": {"Sn139–Cl141": 2.3}, "bonded_neighbours_Å": {"Sn139": "Cl143 2.30, Cl141 2.30, Cl142 2.30, Cl140 2.30", "Cl141": "Sn139 2.30"}, "bader_charges_e": {"Sn139": 2.08, "Cl141": -0.52}, "homo_lumo_gap_eV": {"r²SCAN+rVV10": 4.75, "HSE06-D3(BJ)": 5.72}}, {"state": "the adsorbed complex", "is": "a minimum off the path, the lowest that was found with the gas whole, which may lie at another site", "energy_eV": -1.96, "lengths_Å": {"Sn139–Cl141": 2.44, "Sn139–O126": 2.01, "Cl141–In113": 2.82}, "stiff_vibrations_per_cm": [3801, 3822], "bonded_neighbours_Å": {"In113": "O122 2.11, O121 2.11, O88 2.12, O94 2.24, O126 2.37, Cl141 2.82", "O126": "Sn139 2.01, In106 2.21, In113 2.37, In117 2.46", "Sn139": "O126 2.01, Cl142 2.36, Cl140 2.40, Cl143 2.42, Cl141 2.44", "Cl141": "Sn139 2.44, In113 2.82"}, "bader_charges_e": {"In113": 1.91, "O126": -1.28, "Sn139": 2.18, "Cl141": -0.59, "sum over the atoms from the gas": -0.18}, "gap_eV": {"r²SCAN+rVV10": 1.78, "HSE06-D3(BJ)": 2.75}, "dipole_e_Å": -0.89, "other_bonds_since_the_reactants": "In113–Cl141 and O126–Sn139 formed"}, {"state": "the path's start", "is": "a minimum", "energy_eV": -1.58, "lengths_Å": {"H134–Cl141": 2.97, "Sn139–O130": 2.04, "O128–H134": 0.97, "Sn139–Cl141": 2.46}, "other_bonds_since_the_reactants": "In104–Cl143 and O128–Sn139 formed, and In109–O130 and In115–O128 parted"}, {"state": "saddle 1", "is": "a saddle", "energy_eV": -1.13, "lengths_Å": {"H134–Cl141": 1.92, "Sn139–O130": 2.07, "O128–H134": 1.01, "Sn139–Cl141": 3.4}, "angles_deg": {"O128–H134–Cl141": 155, "Sn139–Cl141–H134": 44, "Cl141–Sn139–O130": 89}, "imaginary_wavenumber_per_cm": 32, "stiff_vibrations_per_cm": [2944, 3744], "bonded_neighbours_Å": {"O128": "H134 1.01, Sn139 2.10, In105 2.25, In115 2.59", "O130": "H138 0.97, Sn139 2.07, In115 2.18", "H134": "O128 1.01", "Sn139": "O130 2.07, O128 2.10, Cl140 2.32, Cl142 2.33, Cl143 2.43", "Cl141": "none"}, "bader_charges_e": {"O128": -1.29, "O130": -1.24, "H134": 0.59, "Sn139": 2.27, "Cl141": -0.73}, "gap_eV": {"r²SCAN+rVV10": 1.71, "HSE06-D3(BJ)": 2.68}, "dipole_e_Å": -1.34, "other_bonds_since_the_reactants": "In104–Cl143 and O128–Sn139 formed, and In108–O128 and In109–O130 parted"}, {"state": "intermediate 1", "is": "a minimum", "energy_eV": -1.19, "lengths_Å": {"H134–Cl141": 1.87, "Sn139–O130": 2.11, "O128–H134": 1.0, "Sn139–Cl141": 4.03}, "other_bonds_since_the_reactants": "In104–Cl143, In108–Cl141 and O128–Sn139 formed, and In108–O128 and In109–O130 parted"}, {"state": "saddle 2", "is": "a saddle", "energy_eV": -0.57, "lengths_Å": {"H134–Cl141": 1.3, "Sn139–O130": 2.08, "O128–H134": 2.31, "Sn139–Cl141": 3.96}, "angles_deg": {"O128–H134–Cl141": 156, "Sn139–Cl141–H134": 27, "Cl141–Sn139–O130": 112}, "imaginary_wavenumber_per_cm": 94, "stiff_vibrations_per_cm": [2733, 3738], "bonded_neighbours_Å": {"O128": "Sn139 2.03, In105 2.35, In115 2.40, In108 2.54", "O130": "H138 0.97, Sn139 2.08, In115 2.19", "H134": "Cl141 1.30", "Sn139": "O128 2.03, O130 2.08, Cl140 2.34, Cl142 2.35, Cl143 2.44", "Cl141": "H134 1.30"}, "bader_charges_e": {"O128": -1.3, "O130": -1.24, "H134": 0.32, "Sn139": 2.24, "Cl141": -0.33}, "gap_eV": {"r²SCAN+rVV10": 1.68, "HSE06-D3(BJ)": 2.66}, "dipole_e_Å": -0.95, "other_bonds_since_the_reactants": "In104–Cl143 and O128–Sn139 formed, and In109–O130 parted"}, {"state": "the path's end", "is": "a minimum", "energy_eV": -0.9, "lengths_Å": {"H134–Cl141": 1.31, "Sn139–O130": 2.05, "O128–H134": 3.89, "Sn139–Cl141": 4.65}, "stiff_vibrations_per_cm": [2500, 3652], "bonded_neighbours_Å": {"O128": "Sn139 1.98, In108 2.27, In105 2.28, In115 2.45", "O130": "H138 0.97, Sn139 2.05, In115 2.22", "H134": "Cl141 1.31", "Sn139": "O128 1.98, O130 2.05, Cl140 2.37, Cl142 2.38, Cl143 2.43", "Cl141": "H134 1.31"}, "bader_charges_e": {"O128": -1.3, "O130": -1.23, "H134": 0.36, "Sn139": 2.27, "Cl141": -0.39}, "gap_eV": {"r²SCAN+rVV10": 1.69, "HSE06-D3(BJ)": 2.67}, "dipole_e_Å": -0.92, "other_bonds_since_the_reactants": "In104–Cl143 and O128–Sn139 formed, and In109–O130 parted"}, {"state": "the surface after the step", "is": "a minimum", "lengths_Å": {"Sn139–O130": 2.05}, "stiff_vibrations_per_cm": [3636], "bonded_neighbours_Å": {"O128": "Sn139 1.98, In108 2.25, In105 2.28, In115 2.43", "O130": "H138 0.97, Sn139 2.05, In115 2.24", "Sn139": "O128 1.98, O130 2.05, Cl142 2.33, Cl140 2.41, Cl143 2.46"}, "bader_charges_e": {"O128": -1.3, "O130": -1.23, "Sn139": 2.27}, "gap_eV": {"r²SCAN+rVV10": 1.7, "HSE06-D3(BJ)": 2.67}, "band_edges_from_the_vacuum_eV": {"r²SCAN+rVV10": {"highest_filled": -6.61, "lowest_empty": -4.91}, "HSE06-D3(BJ)": {"highest_filled": -7.31, "lowest_empty": -4.63}}, "dipole_e_Å": -0.9, "other_bonds_since_the_reactants": "In104–Cl143 and O128–Sn139 formed, and In109–O130 parted"}, {"state": "the leaving gas", "is": "a molecule of HCl", "lengths_Å": {"H134–Cl141": 1.28}, "stiff_vibrations_per_cm": [2969], "bonded_neighbours_Å": {"H134": "Cl141 1.28", "Cl141": "H134 1.28"}, "bader_charges_e": {"H134": 0.29, "Cl141": -0.29}, "homo_lumo_gap_eV": {"r²SCAN+rVV10": 7.77, "HSE06-D3(BJ)": 8.29}}]}, "structures": {"about": "Positions in Å of the reacting groups and the atoms that hold them, with the vacuum along +z. The slab is periodic in its plane, so two bonded atoms may be printed a cell apart. The minima and saddles are r²SCAN+rVV10's.", "the path's start": "In104 2.12 9.15 14.09; In105 5.40 9.35 14.06; In108 7.19 12.37 14.24; In115 3.73 12.70 14.25; O128 5.75 10.95 15.66; O130 3.78 12.72 16.37; H134 6.45 10.42 16.08; H138 3.99 13.64 16.60; Sn139 4.56 11.24 17.53; Cl140 3.35 11.82 19.45; Cl141 6.52 12.62 18.07; Cl142 5.45 9.15 18.13; Cl143 2.37 10.17 16.52", "saddle 1": "In104 2.08 9.10 14.01; In105 5.38 9.35 14.10; In108 7.29 12.46 14.14; In115 3.76 12.63 14.34; O128 5.15 10.91 15.70; O130 3.06 12.41 16.40; H134 5.94 11.23 16.23; H138 3.27 13.23 16.86; Sn139 3.85 10.74 17.35; Cl140 3.54 11.77 19.40; Cl141 6.85 12.33 17.52; Cl142 4.92 8.80 18.05; Cl143 1.76 9.70 16.67", "saddle 2": "In104 2.09 9.10 14.01; In105 5.40 9.43 14.13; In108 7.18 12.39 14.25; In115 3.78 12.63 14.31; O128 5.32 11.28 15.57; O130 2.83 12.31 16.26; H134 6.79 11.54 17.33; H138 2.96 13.13 16.77; Sn139 4.03 10.82 17.06; Cl140 4.11 12.08 19.04; Cl141 7.59 12.18 18.12; Cl142 5.27 8.98 17.83; Cl143 1.97 9.53 16.75", "the path's end": "In104 2.11 9.11 14.02; In105 5.41 9.41 14.09; In108 7.16 12.36 14.26; In115 3.79 12.64 14.28; O128 5.50 11.28 15.38; O130 3.30 12.64 16.45; H134 7.66 9.85 18.29; H138 3.59 13.55 16.63; Sn139 4.58 11.20 17.13; Cl140 5.69 12.82 18.46; Cl141 8.94 10.12 18.33; Cl142 5.59 9.35 18.23; Cl143 2.52 9.91 16.91"}, "notes_on_the_results": {"doubts": ["Another proposed path, which might be lower, came to nothing in DFT. It reacted in another way first."]}, "run_times": ["search for the step's paths with the learned potential PET-MAD and D3(BJ) (143 atoms): 3,582 s on 16 vCPUs (AMD EPYC).", "first guesses at the step's saddles with the learned potential PET-MAD and D3(BJ) (143 atoms): 537 s on 16 vCPUs (AMD EPYC).", "searches for saddles and their ends with a learned potential, and not DFT, 3 runs (143 atoms): 33 to 381 s each on one shared H100.", "turning groups about their bonds, with no energies: 3 s on 4 vCPUs (AMD EPYC).", "relaxations with a learned potential, and not DFT, 2 runs (141 to 143 atoms): 29 to 46 s each on one shared H100.", "checks of the proposed structures with the learned potential PET-MAD and D3(BJ), 2 runs (143 atoms): 32 to 2,872 s each on 8 vCPUs (AMD EPYC, Intel Xeon).", "r²SCAN+rVV10 relaxation in our DFT code, with the learned potential PET-MAD choosing the steps, 9 runs (138 to 143 atoms): 42 to 214 s each on 16 vCPUs (AMD EPYC, Intel Xeon).", "r²SCAN+rVV10 single point in our DFT code, with a search for lower electronic states, 14 runs (138 to 143 atoms): 74 to 428 s each on 16 vCPUs (AMD EPYC, AMD EPYC 9755, Intel Xeon).", "r²SCAN+rVV10 relaxation of a molecule in our DFT code, with the learned potential PET-MAD choosing the steps, 2 runs (2 to 5 atoms): 23 to 36 s each on 8 vCPUs (AMD EPYC, Intel Xeon).", "r²SCAN+rVV10 single point of a molecule in our DFT code, with a search for lower electronic states, 2 runs (2 to 5 atoms): 26 to 34 s each on 8 vCPUs (AMD EPYC, Intel Xeon).", "r²SCAN+rVV10 search for saddles and their ends in our DFT code, with the learned potential PET-MAD choosing the steps, 3 runs (143 atoms): 1,212 to 7,714 s each on 16 vCPUs (AMD EPYC, Intel Xeon).", "search for the lowest product with the learned potential PET-MAD and D3(BJ) (143 atoms): 500 s on 16 vCPUs (AMD EPYC).", "rev-vdW-DF2 single point in our DFT code, with a search for lower electronic states, 2 runs (138 to 141 atoms): 58 to 68 s each on 16 vCPUs (AMD EPYC).", "RPBE single point in our DFT code, with a search for lower electronic states, 2 runs (138 to 141 atoms): 53 to 226 s each on 16 vCPUs (AMD EPYC, Intel Xeon).", "HSE06-D3(BJ) single point in our DFT code, with a search for lower electronic states (141 atoms): 23 s on one H100.", "ωB97M-V single point in our DFT code, with a search for lower electronic states (141 atoms): 44 s on one H100.", "rev-vdW-DF2 single point of a molecule in our DFT code, with a search for lower electronic states, 2 runs (2 to 5 atoms): 14 to 39 s each on 8 vCPUs (AMD EPYC 9755, Intel Xeon).", "RPBE single point of a molecule in our DFT code, with a search for lower electronic states, 2 runs (2 to 5 atoms): 7 to 34 s each on 8 vCPUs (AMD EPYC 9755, Intel Xeon).", "HSE06-D3(BJ) single point of a molecule in our DFT code, with a search for lower electronic states, 2 runs (2 to 5 atoms): 16 to 83 s each on 8 vCPUs (Intel Xeon).", "ωB97M-V single point of a molecule in our DFT code, with a search for lower electronic states, 2 runs (2 to 5 atoms): 47 to 120 s each on 8 vCPUs (AMD EPYC 9755, Intel Xeon).", "HSE06-D3(BJ) single point in our DFT code, with a search for lower electronic states (138 atoms): 20 s on one H200.", "ωB97M-V single point in our DFT code, with a search for lower electronic states (138 atoms): 40 s on one H200.", "rev-vdW-DF2 single points on 5 structures in our DFT code, with a search for lower electronic states (143 atoms): 636 s on 16 vCPUs (AMD EPYC 9755).", "RPBE single points on 5 structures in our DFT code, with a search for lower electronic states (143 atoms): 577 s on 16 vCPUs (AMD EPYC).", "HSE06-D3(BJ) single points on 5 structures in our DFT code, with a search for lower electronic states (143 atoms): 94 s on one H100.", "ωB97M-V single points on 5 structures in our DFT code, with a search for lower electronic states (143 atoms): 188 s on one H100.", "r²SCAN+rVV10 force constants by finite differences in our DFT code, 6 runs (138 to 143 atoms): 649 to 3,483 s each on 16 vCPUs (AMD EPYC, Intel Xeon).", "r²SCAN+rVV10 force constants by finite differences in our DFT code, 2 runs (2 to 5 atoms): 41 to 289 s each on 8 vCPUs (Intel Xeon)."]}